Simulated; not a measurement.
{"formula": "Sc4IrAl", "space_group": "F-43m", "property": "Bader charges", "method": {"name": "r²SCAN, with Bader's analysis of the density", "program": "our DFT code", "known_error": "In our tests on over 100 crystals, our DFT code's and VASP's mean charges of an element differed by 0.01 e in the median, and by about 0.3 e at most, in perchlorates, where our DFT code's match a calculation with all the electrons."}, "notes": ["Sites are numbered by element in the order of the structure's list, and are given only where an element's atoms differ by 0.05 e or more.", "A Bader charge is not an oxidation state: in a salt it's usually smaller, and in an alloy it also counts how the atoms share the space.", "Our own script averages the atoms' charges, and gives any maximum of the density on a bond between two like atoms of a non-metal or metalloid to those atoms.", "Electrons between the atoms, as in an electride, count as an atom's unless the density has a maximum there.", "The values leave out spin–orbit coupling."], "caution": "The crystal's structure or ground state is in some doubt; see the notes after the results.", "structure": {"cell": {"a": 12.629}, "sites": [["Sc", "16e", 0.1035, 0.1035, 0.1035], ["Sc", "24f", 0.3098, 0, 0], ["Sc", "24g", 0.5538, 0.25, 0.25], ["Ir", "16e", 0.8911, 0.8911, 0.8911], ["Al", "16e", 0.3302, 0.3302, 0.3302]], "relaxed_in": "r²SCAN", "starting_structure": "a calculated one from the Alexandria database"}, "values": {"mean_charges_e": {"Sc": 1.24, "Ir": -3.08, "Al": -1.75}, "charges_of_unlike_sites_e": {"Sc1": 1.4, "Sc2": 1.01, "Sc3": 1.35}, "mean_basin_volumes_Å3": {"Sc": 14.5, "Ir": 36.1, "Al": 30.7}, "electrons_outside_the_atoms_per_formula_unit": 0.11}, "ground_state": {"method": "r²SCAN", "program": "our DFT code", "energy_above_hull_meV_per_atom": 18, "magnetic_order": "ferromagnetic", "kind_of_order_is_decided_in_this_method": false}, "notes_on_the_results": {"notes": ["The density has maxima away from the nuclei, whose 0.11 electrons per formula unit belong to no atom.", "The remaining notes are on the crystal's structure and ground state.", "The magnetic order is undecided, since the lowest states are too close to rank with confidence. DFT often gives a metal weak moments that the real one lacks, so this one's may not be real.", "The moments vanish in a run with spin–orbit coupling, so the magnetic order that is given may exist only without it."]}, "run_times": {"this_property": ["Our DFT code, r²SCAN single point with Bader charges (24 atoms, 6×6×6 k-mesh, spin-polarised): 44 s on 16 vCPUs (AMD EPYC)."]}}